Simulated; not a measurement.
{"formula": "SrNi2Rh", "space_group": "R-3m", "property": "electric field gradients and quadrupole couplings", "method": {"name": "r²SCAN", "program": "our DFT code", "known_error": "In our tests on 74 crystals, none a known magnet or with a U, 83 quadrupole couplings lay typically 10% from the measured ones, but small ones can be far off, and in four salts with nearly degenerate d orbitals Fe's Mössbauer splittings were mostly 1.6 to 3 times too large."}, "notes": ["The gradients are for atoms at rest. Vzz is the tensor's principal value of largest size. A coupling is the size of eQVzz/h, for the isotope's tabulated quadrupole moment Q (Stone, IAEA, INDC(NDS)-0833, 2021).", "The gradient at Ni is less sure than the known error says. In our repeats of gradients over 0.3 × 10²¹ V/m² that passed our other checks, our DFT code's and VASP's sizes differed by over a quarter at 17 of 48 sites of Ni and 12 of 44 of Ir, against 4% of all others.", "The gradients are those of the magnetic state, whose order, uneven filling of the orbitals or slight distortion can give a site a gradient or an asymmetry that the structure's symmetry forbids. Where it makes a site's atoms differ, the largest is given. An NQR line leaves out the hyperfine field of that order, which would split it."], "caution": "Some of these results are doubtful; see the notes after them.", "structure": {"cell": {"a": 4.16, "c": 15.43}, "sites": [["Sr", "3a", 0, 0, 0], ["Ni", "6c", 0, 0, 0.185], ["Rh", "3b", 0, 0, 0.5]], "relaxed_in": "r²SCAN", "starting_structure": "a calculated one from the Alexandria database"}, "values": {"sites": {"Sr": {"Vzz_1e21_V_per_m2": -9.34, "asymmetry": 0.0, "isotope": "87Sr", "quadrupole_coupling_size_MHz": 68.9, "highest_NQR_line_MHz": 11.5}, "Ni": {"Vzz_1e21_V_per_m2": -1.02, "asymmetry": 0.0, "Vzz_axis": "along c", "isotope": "61Ni", "quadrupole_coupling_size_MHz": 3.99, "highest_NQR_line_MHz": 2.0}, "Rh": {"Vzz_1e21_V_per_m2": -2.89, "asymmetry": 0.0}}}, "ground_state": {"method": "r²SCAN", "program": "our DFT code", "energy_above_hull_meV_per_atom": 48, "magnetic_order": "ferromagnetic", "kind_of_order_is_decided_in_this_method": false}, "notes_on_the_results": {"notes": ["At Ni, a coarser mesh of k-points changes the gradient by 18%.", "By Löwdin's projections, Ni's d orbitals hold 8.81 electrons, and dxy + dx²−y² − (dxz + dyz)/2 − dz² is −0.24, with z along the axis of Vzz. These counts move charge from anions to cations, so they compare only between sites with like neighbours, and to about 0.03 electron. A positive imbalance makes Vzz more positive, but uneven p orbitals, which aren't counted, often outweigh it.", "At Sr and Rh, a coarser mesh of k-points may change the gradient by up to a quarter, or by 0.04 × 10²¹ V/m² where it is small.", "The remaining notes are on the crystal's structure and ground state.", "The magnetic order is undecided, since the lowest states are too close to rank with confidence. DFT often gives a metal weak moments that the real one lacks, so this one's may not be real."]}, "run_times": {"this_property": ["Our DFT code, r²SCAN single point with electric field gradients, 2 runs (4 atoms, spin-polarised): 44 s (5,600 k-points) and 1.9 min (15,680 k-points) on 16 vCPUs (AMD EPYC).", "Our DFT code, r²SCAN single point (4 atoms, 3,456 k-points, spin-polarised): 36 s on 16 vCPUs (AMD EPYC).", "Together these used 51 vCPU-minutes."]}}